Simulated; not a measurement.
{"material": "amorphous Ga₇₀Si₃₀ oxide", "nominal_atomic_percent": {"Ga": 26.42, "O": 62.26, "Si": 11.32}, "how_its_cells_were_made": "The learned potential PET-MAD-S 1.6 cooled 6 melts of about 98 atoms (starting temperature 3700 to 4200 K) at 80 to 92 K/ps, with its pressure corrected to DFT's, to 45% of their starting temperature, and then to 300 K in a few ps. VASP, in r²SCAN+rVV10 without spin, then relaxed each glass's atoms and volume at 0 K. Springs kept the hot anions from pairing. So fast a quench leaves more disorder than a real glass has, and the composition may really crystallise or unmix.", "cell": "Number 5 of 6. One cell's values scatter about the glass's.", "atoms_in_the_cell": {"Ga": 26, "O": 63, "Si": 12}, "structure": {"method": "A learned potential's quench, last relaxed in r²SCAN+rVV10 by our DFT code.", "cubic_cell_side_angstrom": 11.03, "positions_angstrom": {"Ga": [[8.03, 8.67, 5.05], [10.71, 7.88, 5.48], [3.71, 4.94, 6.86], [5.71, 10.46, 5.03], [2.84, 1.69, 2.55], [4.14, 8.26, 3.23], [8.18, 4.97, 9.58], [5.57, 2.55, 1.22], [4.11, 5.33, 2.27], [7.21, 0.91, 7.51], [9.88, 3.54, 4.03], [5.93, 6.28, 8.28], [8.54, 8.1, 9.12], [7.5, 10.56, 10.6], [6.19, 3.63, 6.79], [8.72, 3.06, 1.3], [6.06, 9.43, 7.72], [10.2, 0.22, 5.69], [10.67, 3.81, 9.91], [8.11, 5.64, 5.58], [3.51, 2.35, 8.71], [9.44, 3.28, 7.24], [2.06, 3.74, 4.72], [5.03, 3.21, 4.24], [4.65, 10.44, 1.78], [0.43, 3.76, 1.71]], "O": [[2.14, 1.51, 7.76], [8.88, 3.69, 10.63], [3.31, 2.44, 4.19], [7.07, 5.26, 7.03], [6.99, 7.84, 8.26], [3.16, 10.59, 10.76], [10.36, 10.84, 2.02], [2.83, 7.67, 4.27], [2.69, 5.19, 3.57], [4.48, 3.02, 10.94], [4.72, 9.39, 8.92], [1.53, 9.52, 9.05], [2.07, 4.39, 6.36], [7.39, 10.55, 8.7], [5.69, 0.2, 6.71], [0.02, 10.97, 7.44], [4.55, 1.19, 2.06], [9.96, 7.74, 1.46], [6.45, 5.31, 9.69], [7.52, 6.59, 1.45], [8.95, 0.49, 10.9], [3.38, 5.31, 0.64], [7.0, 0.12, 3.91], [0.6, 0.23, 10.75], [1.95, 0.15, 2.36], [10.74, 2.14, 6.44], [8.96, 7.22, 5.84], [10.74, 2.25, 8.92], [7.32, 8.22, 3.44], [4.98, 4.5, 5.48], [5.19, 3.86, 2.55], [8.41, 0.79, 6.0], [0.78, 8.5, 6.74], [9.25, 4.2, 5.61], [1.18, 8.83, 0.52], [7.62, 2.68, 7.69], [0.46, 0.35, 4.46], [9.68, 4.66, 8.44], [8.04, 8.78, 10.9], [4.54, 9.99, 3.76], [5.23, 6.68, 2.9], [4.12, 8.77, 1.5], [10.46, 2.21, 1.06], [1.31, 6.77, 2.18], [4.69, 1.03, 9.12], [4.61, 3.47, 7.75], [4.31, 6.45, 7.59], [0.46, 6.46, 4.64], [9.64, 4.29, 2.36], [6.56, 2.47, 5.06], [7.24, 2.11, 1.51], [7.4, 5.56, 3.92], [0.64, 3.36, 3.62], [6.44, 8.96, 5.91], [8.97, 1.97, 3.78], [8.97, 6.63, 10.24], [2.41, 3.51, 9.67], [2.25, 3.03, 1.39], [5.72, 10.68, 0.08], [9.98, 8.94, 8.63], [0.59, 9.01, 3.12], [9.66, 9.51, 5.17], [0.55, 4.67, 0.14]], "Si": [[0.48, 8.09, 1.76], [1.64, 10.03, 10.57], [10.35, 0.64, 0.63], [0.57, 1.53, 7.75], [7.72, 1.38, 4.57], [4.53, 10.66, 9.87], [1.78, 6.58, 3.74], [8.62, 7.42, 0.63], [0.34, 9.39, 7.98], [6.91, 6.74, 2.96], [3.06, 3.82, 0.09], [0.58, 10.65, 3.06]]}}, "density": {"method": "The volume that VASP's r²SCAN+rVV10 gave after the learned potential's quench.", "known_error": "It was 4% from the measured density (root mean square) in 45 oxide glasses and dense films.", "g_per_cm3": 3.91}, "thermal_conductivity": {"method": "Calculated by the harmonic theory of Allen and Feldman, in r²SCAN+rVV10 without spin, by our plane-wave PAW DFT code. That relaxed the cell's atoms again at its volume, to 0.003 eV/Å, and found its force constants by perturbation theory, at 500 eV and Γ. They were interpolated to 4×4×4 wavevectors, with the long-ranged forces of the Born charges. A mode's diffusivity sums its couplings to the others by the heat flux, and we gave that sum's delta function a Gaussian's standard deviation of 1.3 meV, which is four spacings of the lower half of the modes. The modes have Bose–Einstein statistics, and the structure is frozen at every temperature. Anharmonicity, the long free paths of sound waves, any electrons' heat and a film's interfaces are left out.", "known_error": "It usually reads low, and it failed its check on films. For about 55 bulk oxide glasses at room temperature, it gave a median 0.8 of the measured value, and 0.65 to 1.1 for eight in ten. About a quarter of those were measured as diffusivities, which we multiplied by our own heat capacities. For 19 oxide and nitride films the median was 0.8 too, but that range was 0.5 to 1.6, and it predicted the changes between one laboratory's films no better than assuming none. In–Zn and In–Ga–Zn oxides read 0.45 to 0.75, and no oxide of Hf or Zr could be checked. Other temperatures are nearly unchecked, and the cold values can be much lower still, as Si₃N₄'s was at 100 K.", "at_300_k_w_per_m_k": 0.634, "along_x_y_and_z_at_300_k_w_per_m_k": [0.677, 0.58, 0.646], "by_temperature_w_per_m_k": {"100 K": 0.381, "150 K": 0.487, "200 K": 0.554, "250 K": 0.6, "300 K": 0.634, "400 K": 0.679, "500 K": 0.706, "600 K": 0.722}}, "dielectric_response": {"method": "Perturbation theory in r²SCAN+rVV10 by our DFT code, on a shifted 2×2×2 mesh, with the ions' part from the harmonic modes at Γ. One soft mode can dominate that part in a cell.", "known_error": "These weren't themselves checked against measurements. In 356 oxide cells both constants were a median 2% above those of a method in VASP, whose static constant erred by about 25% against measured oxides. That one was 1.6 to 1.8 times too high for five of nine films with much La or Zr, and only 0.4 to 0.6 of the four highest measured constants, those of Nb₂O₅, SrTa₂O₆, LaLuO₃ and a bismuth borate.", "electronic_dielectric_constant": 2.86, "static_dielectric_constant": 7.77, "mean_born_charges_e": {"Ga": 2.74, "O": -1.75, "Si": 3.27}}, "run_times": ["r²SCAN+rVV10 relaxation, perturbation theory with a field and Allen–Feldman sums in our DFT code (101 atoms): 626 s on 16 vCPUs (AMD EPYC)."]}